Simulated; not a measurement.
{"formula": "Ag2Au2Ge", "space_group": "C2/m", "property": "plasma frequency and Fermi velocity", "method": {"name": "r²SCAN", "program": "The DFT code and BoltzTraP2 26.3.1", "known_error": "In our tests on 28 metals, its plasma frequencies missed the measured ones by 13% in the median and were mostly too high, most of all in the magnets Fe and FeSn, at 1.7 and 2.6 times the measured."}, "notes": ["BoltzTraP2 interpolated the bands from 2393 irreducible k-points. The sums over the Fermi surface are at 300 K, without spin–orbit coupling. The plasma frequency is Drude's, unscreened. All electrons are taken to have one mean free path λ, which isn't calculated. Correlations that make electrons heavier are left out."], "values": {"plasma_frequency_eV": 5.08, "rms_fermi_velocity_1e5_m_per_s": 8.28, "resistivity_times_mean_free_path_1e-16_ohm_m2": 16.6, "lowest_plasma_frequency_eV": 4.91, "highest_plasma_frequency_eV": 5.19, "resistivity_times_mean_free_path_along_best_axis_1e-16_ohm_m2": 16.1, "resistivity_times_mean_free_path_along_worst_axis_1e-16_ohm_m2": 17.4}, "structure": {"cell": {"a": 9.317, "b": 4.461, "c": 8.597, "beta": 97.25}, "sites": [["Ag", "4i", 0.044, 0, 0.3465], ["Ag", "4i", 0.1584, 0, 0.0341], ["Au", "4i", 0.3493, 0, 0.4352], ["Au", "4i", 0.4691, 0, 0.1496], ["Ge", "4i", 0.256, 0, 0.7259]], "relaxed_in": "r²SCAN", "starting_structure": "a calculated one from the Alexandria database"}, "ground_state": {"method": "r²SCAN", "program": "dft", "energy_above_hull_meV_per_atom": 128, "magnetic_order": "none"}, "notes_on_the_results": {"notes": ["The plasma frequency is 5.19 eV at 14° from the normal to the bc plane, 5.14 along b and 4.91 at 14° from c, with a root mean square of 5.08. On their own k-mesh, these sums have 0.26 states per eV and atom at the Fermi level.", "The resistivity times λ is 16.1 × 10⁻¹⁶ Ω m² at 2° from the normal to the bc plane, 16.4 along b and 17.4 at 2° from c, with a harmonic mean of 16.6."]}, "run_times": {"this_property": ["r²SCAN single point with band energies, 9 runs (10 atoms, 300 k-points): from 13 s (bands at 319 k-points) to 47 s (bands at 798 k-points) on 16 vCPUs, summing to 4.1 min.", "BoltzTraP2, band interpolation and Boltzmann transport, 4 runs (10 atoms, 5 bands): from 7 s (128 irreducible k-points) to 32 s (2,393 irreducible k-points) on 4 vCPUs, summing to 64 s.", "Together these used 70 vCPU-minutes."]}}